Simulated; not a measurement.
{"formula": "Fe4Rh5Cu", "space_group": "P4/mmm", "property": "electric field gradients and quadrupole couplings", "method": {"name": "r²SCAN", "program": "dft", "known_error": "In our tests on 74 crystals, none a known magnet or with a U, 83 quadrupole couplings lay typically 10% from the measured ones, but small ones can be far off, and in four salts with nearly degenerate d orbitals Fe's Mössbauer splittings were mostly 1.6 to 3 times too large."}, "notes": ["The gradients are for atoms at rest. Vzz is the tensor's principal value of largest size. A coupling is the size of eQVzz/h, for the isotope's tabulated quadrupole moment Q (Stone, IAEA, INDC(NDS)-0833, 2021). A site's number counts its element's sites in the structure's order.", "The gradients are those of the magnetic state, whose order, uneven filling of the orbitals or slight distortion can give a site a gradient or an asymmetry that the structure's symmetry forbids. Where it makes a site's atoms differ, the largest is given. An NQR line leaves out the hyperfine field of that order, which would split it.", "The remaining notes are on the crystal's structure and ground state.", "r²SCAN puts the magnetic metals Cr, Fe and Co too low in energy beside many of their compounds, so one that has been made can seem unstable, most of all where that element is among its competing phases.", "r²SCAN can give a metal moments that are too large, or that the real one lacks, and can choose the wrong order."], "caution": "The crystal's structure or ground state is in some doubt; see the notes after the results.", "values": {"sites": {"Fe1": {"Vzz_1e21_V_per_m2": 0.07, "asymmetry": 0.0}, "Fe2": {"Vzz_1e21_V_per_m2": 2.03, "asymmetry": 0.0}, "Rh1": {"Vzz_1e21_V_per_m2": -1.56, "asymmetry": 0.0}, "Rh2": {"Vzz_1e21_V_per_m2": -1.3, "asymmetry": 0.0}, "Rh3": {"Vzz_1e21_V_per_m2": -2.5, "asymmetry": 0.0}, "Cu": {"Vzz_1e21_V_per_m2": 1.29, "asymmetry": 0.0, "Vzz_axis": "along c (towards a neighbouring Fe)", "isotope": "63Cu", "quadrupole_coupling_size_MHz": 6.88, "highest_NQR_line_MHz": 3.44}}}, "structure": {"cell": {"a": 3.003, "c": 14.717}, "sites": [["Fe", "2g", 0, 0, 0.1024], ["Fe", "2g", 0, 0, 0.3078], ["Rh", "1c", 0.5, 0.5, 0], ["Rh", "2h", 0.5, 0.5, 0.2017], ["Rh", "2h", 0.5, 0.5, 0.4002], ["Cu", "1b", 0, 0, 0.5]], "relaxed_in": "r²SCAN", "starting_structure": "a calculated one from the Alexandria database"}, "ground_state": {"method": "r²SCAN", "program": "dft", "energy_above_hull_meV_per_atom": 9, "magnetic_order": "ferromagnetic"}, "notes_on_the_results": {"notes": ["By Löwdin's projections, Cu's d orbitals hold 9.71 electrons, and dxy + dx²−y² − (dxz + dyz)/2 − dz² is +0.03, with z along the axis of Vzz. These counts move charge from anions to cations, so they compare only between sites with like neighbours, and to about 0.03 electron. A positive imbalance makes Vzz more positive, but uneven p orbitals, which aren't counted, often outweigh it.", "At Fe1, Fe2, Rh1, Rh2 and Rh3, a coarser mesh of k-points may change the gradient by up to a quarter, or by 0.04 × 10²¹ V/m² where it is small.", "The remaining notes are on the crystal's structure and ground state.", "The ground state leaves out spin–orbit coupling, which is strong on Rh, and can change or remove the moments, and with them the order and any gap."]}, "run_times": {"this_property": ["r²SCAN single point with electric field gradients, 2 runs (10 atoms, spin-polarised): 50 s (1,350 k-points) and 82 s (2,888 k-points) on 16 vCPUs (AMD EPYC).", "r²SCAN single point (10 atoms, 676 k-points, spin-polarised): 2.1 min on 4 vCPUs (AMD EPYC).", "Together these used 44 vCPU-minutes."]}}